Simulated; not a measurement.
{"material": "amorphous SiO₂/largely crystalline HfO₂ with an oxide layer of 50% B and 50% In", "family": "dipole layers between amorphous silica and largely crystalline hafnia", "design": {"dopant": "B", "codopant": "In", "share": 50}, "added_cations_1e14_per_cm2": {"B": 3.63, "In": 3.63}, "method": "Learned potentials made this structure. NEP89 quenched the two films, and PET-MAD relaxed them, and then, with every mass set to 25 u, melted the middle of the stack at 5000 K, held it at 3200 K for 4.5 ps, cooled it to 1400 K in 9 ps and then to 100 K, and relaxed it. r²SCAN at 500 eV (PAW, Γ point, dipole correction) then relaxed it for up to 12 steps, towards 0.12 eV/Å. Atoms tagged 0 stayed where the potentials put them, and those tagged 2 moved as one body. The undoped stacks' and crystalline oxides' values were calculated beforehand in the DFT code, with the same PAW files. A threshold shift is the vacuum step of a blank, which is the same stack with a layer of HfO₂, less this stack's.", "check_against_measurements": "This method missed its check: for six elements, differences between mean shifts were 0.32 V off, where 0.25 was allowed and predicting no change gives 0.44. That supports a large change's direction, and not its size. The other quantities are unchecked. No measured shift was compared for B. No measured shift was compared for In.", "limits": "There is no silicon channel, gate metal or fixed charge, and the layer was put at the interface by hand. The potentials have no explicit long-range electrostatics. PET-MAD's energies favour large dipoles more than r²SCAN's do, so it probably exaggerates differences between layers. The slab's free faces can set its gap. The melt's height is fixed by an assumed volume for each oxide, which the added thickness mostly repeats.", "note": "This is one small glass. Its step scatters from glass to glass by 0.6 to 1.2 V, depending on the layer, so only the mean of many is a prediction. A state's shares are as the DFT code divides it among the atoms, and another division would give other shares.", "zero_of_the_shifts": "The blank only adds HfO₂ to HfO₂, which should shift nothing, yet its vacuum step lies 0.26 ± 0.05 V from that of the stack with no layer, for an unknown cause. So the zero of these shifts is unsure by about that much, and those from the blank were mostly more negative than the measured ones. This layer's mean shift is negative from the blank and positive from the stack with no layer, so the calculation doesn't show which way it moves a threshold.", "threshold_shift_of_all_cells_V": {"mean": -0.071, "standard_error": 0.074, "cells": 126, "mean_from_the_stack_with_no_layer": 0.189}, "r2SCAN": {"vacuum_step_hafnia_less_silica_eV": -1.581, "slab_gap_eV": 3.791, "highest_filled_state_shares": {"Si": 0.02, "O": 0.94, "Hf": 0.01, "In": 0.03, "B": 0.0}, "lowest_empty_state_shares": {"Si": 0.04, "O": 0.53, "Hf": 0.02, "In": 0.39, "B": 0.02}, "threshold_shift_V": 0.053, "largest_force_left_eV_per_angstrom": 0.118, "dopants": {"B": {"effective_coordination_number": 3.21, "oxygen_bond_angstrom": 1.399, "share_of_its_oxygens_on_Si": 0.5, "share_of_its_oxygens_on_Hf": 0.33}, "In": {"effective_coordination_number": 4.47, "oxygen_bond_angstrom": 2.108, "share_of_its_oxygens_on_Si": 0.5, "share_of_its_oxygens_on_Hf": 0.5}}, "Si_O_Si_bridges": 40, "oxygens_on_one_Si": 16, "O_O_bonds": 0}, "structure_from_the_learned_potentials": {"cell_angstrom": [10.5, 10.5, 29.0], "elements": "Si O O O O O O O O O Si O Si O O Si Si Si O O O O Si O O O O O Si O O Si O O O Si Si O O O O O O O O Si O Si O O Si Si Si O Si Si Si Si O O Si O O Si O O O Si O O Si O O O Hf Hf Hf O O Hf Hf O O O O Hf O O O Hf O O Hf O O O Hf O O Hf Hf Hf O Hf O O O O Hf O Hf O O O Hf Hf O O O O Hf O Hf O Hf O O O O Hf O O O O O O O Hf O O O O Hf Hf O In O B O O In O O O O B O O B B O In O In", "tags": "10111111100010110000100100100100111111000100100010111111100011001100011121121111111122221112121212122121122122222111212221212212122211211121122211111111111111111111", "positions_angstrom": [[7.039, 3.98, 12.264], [1.604, 3.578, 8.863], [8.969, 1.518, 10.043], [3.19, 3.659, 11.06], [7.408, 5.479, 11.854], [8.077, 9.598, 9.934], [7.557, 0.447, 12.051], [5.836, 3.538, 11.28], [5.558, 9.751, 10.839], [5.848, 6.997, 9.226], [1.526, 3.075, 7.33], [8.261, 9.441, 5.599], [8.724, 1.517, 11.662], [1.726, 1.472, 7.265], [9.329, 6.89, 12.858], [9.273, 7.694, 14.356], [8.939, 3.014, 6.245], [4.393, 4.19, 7.272], [9.164, 0.213, 7.722], [5.529, 4.785, 6.214], [3.189, 7.614, 8.946], [5.599, 0.946, 6.428], [9.341, 0.075, 6.104], [7.088, 0.157, 15.226], [7.541, 5.536, 7.783], [2.897, 3.779, 6.666], [8.333, 6.849, 15.482], [0.413, 10.182, 5.842], [8.28, 0.438, 9.042], [2.374, 6.566, 13.354], [4.138, 5.215, 8.505], [7.196, 8.347, 6.231], [1.248, 1.975, 11.034], [7.27, 8.166, 11.943], [4.441, 1.582, 10.161], [4.459, 2.681, 11.342], [2.122, 8.756, 9.423], [6.165, 5.799, 15.765], [1.435, 9.415, 8.082], [3.192, 10.084, 6.194], [8.231, 4.339, 5.542], [4.449, 1.903, 12.737], [5.116, 2.912, 7.968], [6.744, 0.899, 8.757], [8.425, 6.836, 10.0], [7.1, 5.345, 6.224], [7.702, 2.66, 7.269], [7.386, 6.855, 8.727], [2.982, 9.916, 10.31], [7.171, 6.848, 5.543], [1.654, 3.476, 10.503], [4.299, 6.522, 9.456], [5.503, 4.855, 14.563], [8.314, 3.003, 12.12], [4.47, 0.011, 9.959], [8.166, 6.855, 11.62], [7.107, 9.609, 11.245], [1.708, 10.411, 6.826], [7.702, 8.119, 7.761], [9.097, 1.572, 5.453], [8.549, 2.447, 17.205], [4.889, 5.894, 13.488], [4.488, 10.1, 8.423], [6.295, 1.896, 7.566], [1.162, 8.326, 10.651], [4.478, 3.781, 15.163], [5.653, 8.899, 6.249], [4.717, 10.113, 6.814], [10.487, 3.394, 6.756], [0.721, 4.604, 11.176], [3.857, 6.786, 12.62], [4.009, 6.329, 11.051], [4.564, 5.942, 23.546], [0.864, 6.016, 19.868], [2.028, 7.187, 15.672], [6.002, 9.445, 22.02], [0.909, 3.432, 15.89], [3.51, 6.048, 16.416], [4.993, 0.968, 16.084], [7.173, 0.498, 19.396], [2.324, 7.604, 19.347], [3.734, 0.158, 18.624], [7.02, 2.113, 16.71], [6.427, 10.378, 17.543], [2.122, 5.944, 23.495], [0.752, 2.444, 22.015], [9.814, 9.444, 23.546], [4.888, 0.695, 21.729], [0.941, 4.367, 17.772], [4.835, 6.158, 17.841], [1.209, 9.366, 19.777], [10.136, 7.694, 21.732], [4.414, 9.699, 17.159], [4.889, 7.693, 21.733], [1.286, 7.281, 17.625], [10.138, 4.195, 21.73], [9.933, 9.834, 18.034], [2.122, 2.444, 23.488], [3.366, 5.752, 19.257], [8.668, 4.192, 23.124], [6.005, 2.444, 22.025], [7.115, 4.316, 19.391], [9.814, 5.943, 23.546], [7.649, 7.736, 19.406], [0.956, 2.507, 19.967], [4.888, 4.193, 21.732], [2.164, 0.692, 21.533], [5.584, 4.278, 18.033], [0.753, 5.945, 22.02], [2.122, 9.448, 23.493], [3.416, 4.192, 23.121], [7.373, 2.447, 23.502], [7.416, 4.189, 21.539], [6.211, 9.29, 19.927], [2.116, 4.13, 19.418], [10.124, 5.932, 18.268], [7.416, 0.699, 21.54], [6.483, 2.406, 19.866], [7.415, 7.694, 21.538], [4.563, 9.443, 23.544], [3.416, 0.692, 23.118], [3.118, 8.867, 15.888], [6.002, 5.943, 22.022], [8.825, 1.26, 18.33], [3.417, 7.692, 23.122], [7.372, 9.447, 23.493], [1.375, 3.21, 13.893], [2.166, 4.195, 21.534], [3.274, 2.689, 18.798], [8.667, 7.693, 23.122], [9.816, 2.442, 23.543], [10.136, 0.693, 21.728], [9.089, 9.905, 16.298], [0.738, 5.367, 15.27], [4.563, 2.441, 23.547], [2.531, 2.266, 16.138], [0.948, 0.546, 17.792], [2.061, 0.879, 19.325], [7.373, 5.945, 23.495], [9.669, 2.534, 16.066], [8.613, 5.856, 19.584], [2.165, 7.693, 21.538], [0.753, 9.444, 22.018], [8.668, 0.693, 23.123], [8.469, 9.083, 14.174], [4.465, 2.77, 17.044], [4.081, 8.039, 18.398], [0.884, 1.277, 12.153], [0.288, 7.915, 14.808], [8.665, 9.597, 19.615], [3.153, 2.078, 14.192], [1.814, 0.58, 12.939], [3.981, 8.384, 12.766], [10.068, 1.072, 12.446], [6.134, 6.104, 19.82], [8.224, 9.92, 15.248], [6.792, 7.205, 17.42], [6.688, 4.033, 13.838], [6.469, 0.798, 16.33], [7.169, 6.663, 16.175], [8.544, 3.93, 17.958], [2.196, 9.19, 12.254], [9.338, 7.77, 18.129], [0.894, 5.114, 13.12]]}, "structure_after_r2SCAN": {"cell_angstrom": [10.5, 10.5, 29.0], "elements": "Si O O O O O O O O O Si O Si O O Si Si Si O O O O Si O O O O O Si O O Si O O O Si Si O O O O O O O O Si O Si O O Si Si Si O Si Si Si Si O O Si O O Si O O O Si O O Si O O O Hf Hf Hf O O Hf Hf O O O O Hf O O O Hf O O Hf O O O Hf O O Hf Hf Hf O Hf O O O O Hf O Hf O O O Hf Hf O O O O Hf O Hf O Hf O O O O Hf O O O O O O O Hf O O O O Hf Hf O In O B O O In O O O O B O O B B O In O In", "tags": "10111111100010110000100100100100111111000100100010111111100011001100011121121111111122221112121212122121122122222111212221212212122211211121122211111111111111111111", "positions_angstrom": [[6.92, 3.943, 12.172], [1.604, 3.578, 8.863], [8.966, 1.512, 10.04], [3.099, 3.695, 11.075], [7.204, 5.464, 11.768], [8.047, 9.597, 9.928], [7.531, 0.442, 12.036], [5.762, 3.47, 11.161], [5.498, 9.84, 10.855], [5.848, 6.997, 9.226], [1.526, 3.075, 7.33], [8.261, 9.441, 5.599], [8.674, 1.532, 11.647], [1.726, 1.472, 7.265], [9.149, 6.797, 12.792], [9.012, 7.621, 14.264], [8.939, 3.014, 6.245], [4.393, 4.19, 7.272], [9.164, 0.213, 7.722], [5.529, 4.785, 6.214], [3.201, 7.637, 8.89], [5.599, 0.946, 6.428], [9.341, 0.075, 6.104], [6.674, 0.031, 14.911], [7.541, 5.536, 7.783], [2.897, 3.779, 6.666], [8.064, 6.766, 15.371], [0.413, 10.182, 5.842], [8.28, 0.438, 9.042], [2.193, 6.511, 13.253], [4.138, 5.215, 8.505], [7.196, 8.347, 6.231], [1.184, 1.981, 11.015], [7.119, 8.128, 11.822], [4.275, 1.612, 10.067], [4.352, 2.678, 11.275], [2.106, 8.733, 9.407], [5.922, 5.684, 15.638], [1.435, 9.415, 8.082], [3.192, 10.084, 6.194], [8.231, 4.339, 5.542], [4.35, 1.882, 12.652], [5.116, 2.912, 7.968], [6.744, 0.899, 8.757], [8.418, 6.797, 9.985], [7.1, 5.345, 6.224], [7.702, 2.66, 7.269], [7.386, 6.855, 8.727], [2.941, 9.895, 10.309], [7.171, 6.848, 5.543], [1.583, 3.479, 10.482], [4.287, 6.537, 9.419], [5.303, 4.722, 14.441], [8.247, 3.031, 12.057], [4.4, 0.038, 9.943], [8.013, 6.814, 11.557], [7.045, 9.622, 11.215], [1.708, 10.411, 6.826], [7.702, 8.119, 7.761], [9.097, 1.572, 5.453], [8.158, 2.357, 16.877], [4.696, 5.76, 13.375], [4.488, 10.1, 8.423], [6.295, 1.896, 7.566], [1.149, 8.283, 10.629], [4.271, 3.664, 15.034], [5.653, 8.899, 6.249], [4.717, 10.113, 6.814], [10.487, 3.394, 6.756], [0.591, 4.614, 11.035], [3.702, 6.717, 12.548], [3.919, 6.319, 10.984], [4.133, 5.854, 23.24], [0.444, 5.92, 19.568], [1.759, 7.09, 15.425], [5.572, 9.357, 21.714], [0.561, 3.324, 15.625], [3.19, 5.924, 16.193], [4.582, 0.884, 15.765], [6.771, 0.43, 19.096], [1.911, 7.507, 19.068], [3.334, 0.111, 18.267], [6.636, 2.024, 16.356], [6.042, 10.332, 17.236], [1.691, 5.856, 23.189], [0.321, 2.356, 21.708], [9.384, 9.356, 23.24], [4.457, 0.607, 21.422], [0.543, 4.268, 17.487], [4.467, 6.082, 17.643], [0.793, 9.291, 19.468], [9.706, 7.606, 21.426], [4.089, 9.576, 16.897], [4.458, 7.605, 21.427], [0.928, 7.156, 17.35], [9.707, 4.107, 21.424], [9.545, 9.786, 17.775], [1.691, 2.356, 23.182], [2.967, 5.669, 19.003], [8.238, 4.104, 22.817], [5.575, 2.356, 21.719], [6.754, 4.228, 19.099], [9.384, 5.855, 23.24], [7.292, 7.68, 19.127], [0.534, 2.42, 19.66], [4.457, 4.104, 21.426], [1.733, 0.603, 21.227], [5.201, 4.199, 17.809], [0.322, 5.857, 21.714], [1.691, 9.359, 23.187], [2.985, 4.103, 22.814], [6.942, 2.358, 23.196], [6.985, 4.101, 21.233], [5.804, 9.211, 19.607], [1.704, 4.044, 19.13], [9.747, 5.864, 17.923], [6.985, 0.611, 21.233], [6.076, 2.32, 19.557], [6.984, 7.605, 21.232], [4.132, 9.355, 23.238], [2.985, 0.604, 22.812], [2.815, 8.77, 15.596], [5.572, 5.854, 21.716], [8.418, 1.208, 18.049], [2.986, 7.604, 22.816], [6.942, 9.359, 23.187], [1.212, 3.179, 13.688], [1.735, 4.107, 21.228], [2.924, 2.606, 18.651], [8.236, 7.605, 22.816], [9.386, 2.354, 23.237], [9.706, 0.605, 21.422], [8.669, 9.887, 16.062], [0.378, 5.297, 15.055], [4.133, 2.353, 23.241], [2.203, 2.268, 16.004], [0.557, 0.491, 17.496], [1.669, 0.806, 19.031], [6.942, 5.857, 23.189], [9.304, 2.429, 15.762], [8.225, 5.782, 19.235], [1.734, 7.605, 21.232], [0.322, 9.356, 21.712], [8.238, 0.605, 22.817], [8.157, 8.958, 13.989], [4.134, 2.631, 16.915], [3.667, 7.964, 18.153], [0.817, 1.311, 12.148], [0.009, 7.912, 14.71], [8.266, 9.541, 19.346], [3.022, 2.025, 14.102], [1.739, 0.569, 12.907], [3.887, 8.3, 12.751], [10.004, 1.11, 12.459], [5.759, 6.026, 19.535], [7.833, 9.838, 14.998], [6.398, 7.26, 17.172], [6.529, 3.945, 13.738], [6.064, 0.718, 15.992], [6.856, 6.62, 16.009], [8.122, 3.833, 17.627], [2.144, 9.183, 12.243], [8.994, 7.728, 17.873], [0.641, 5.101, 12.96]]}, "run_times": ["melt and quench of 2 cells with the learned potential PET-MAD, 64 runs (164 atoms): 2,041 to 6,182 s each on 4 vCPUs (AMD EPYC, Intel Xeon).", "r²SCAN relaxation, 128 runs (164 atoms): 115 to 1,090 s each on 16 vCPUs (AMD EPYC, Intel Xeon).", "HSE06 single point, 4 runs (164 atoms): 442 to 849 s each on 16 vCPUs (AMD EPYC, Intel Xeon)."]}